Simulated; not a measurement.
{"formula": "TlSe", "space_group": "I4/mcm", "property": "lattice thermal conductivity", "of": {"temperature_K": 600}, "method": {"name": "the phonons' Boltzmann equation with three-phonon, four-phonon and isotope scattering, and wave-like tunnelling between branches, on forces from r²SCAN+rVV10", "program": "The DFT code, phono3py 4.13 and FourPhonon 1.3, with our own scripts for the force constants", "known_error": "In our tests near 300 K, some in PBEsol, crystals that were too anharmonic for this method or had imaginary modes came out at 0.3 to 4 times the measured value."}, "notes": ["An element's sites are numbered in the order in which the structure lists them.", "Wavevectors q are in the reciprocal axes of the conventional cell.", "The vibrations are calculated without spin–orbit coupling, which can shift them with such heavy atoms."], "caution": "Some of these results are doubtful; see the notes after them.", "values": {"conductivity_W_per_m_K": null}, "structure": {"cell": {"a": 8.022, "c": 7.028}, "sites": [["Tl", "4a", 0, 0, 0.25], ["Tl", "4b", 0, 0.5, 0.25], ["Se", "8h", 0.1802, 0.6802, 0]], "relaxed_in": "r²SCAN+rVV10", "starting_structure": "a measured one from the Crystallography Open Database"}, "measured": ["The measured thermal conductivity of the lattice is 0.62 W/(m K), at 295 K (Dutta et al., Journal of the American Chemical Society, 2019).", "Defects scatter too, so a real sample's value tends to lie below a perfect crystal's."], "ground_state": {"method": "r²SCAN+rVV10", "program": "dft", "energy_above_hull_meV_per_atom": 0, "magnetic_order": "none"}, "notes_on_the_results": {"notes": ["The conductivity isn't settled, since in displacements as large as thermal motion's at 600 K the cubic forces are 33.4% of the harmonic ones, and we trust force constants of the lattice at rest only up to 30%. The fitted force constants give no imaginary phonon.", "Its phonons' widths are on average 18.4% of their frequencies, counting none as over 100%, where we trust this perturbation theory only up to 8%. Without four-phonon scattering, whose calculated rates are unsure once they are so high, the mean width would be 9.6%. The solution itself came to 0.28 W/(m K), as a mean over directions. That and the figures below may be far off, and count as no values. In our tests, crystals that were too anharmonic mostly came out at 0.4 to 0.9 times their measured conductivities, but CuI at 4 times. The force constants were fitted to the forces in 90 randomly displaced supercells, without the long-range forces of Born charges, for which the crystal's gap in r²SCAN+rVV10 is too narrow.", "By direction, the solution came to 0.19 W/(m K) in the plane of a and b, and 0.44 along c.", "The heat capacity is 1.46 MJ/(m³ K). In displacements as large as classical thermal motion's, the cubic forces are 33% of the harmonic ones. The strongest bonds set that figure, which says little of a loosely held atom. Over all the modes, most of which carry little heat, the phonons' widths are on average 18.4% of their frequencies, and would be 9.6% without four-phonon scattering. Four-phonon collisions make 46% of the scattering of those that carry the heat.", "Half of the heat is carried by phonons below 33 cm⁻¹, and nine tenths below 83, in a spectrum that reaches 197 and whose widest gap runs from 99 to 131. Half is carried by free paths of over 1.3 nm, in modes that hold 4.2% of the heat capacity. Half is carried by phonons that are faster than 1.2 km/s, and half by those that live longer than 1.1 ps. These medians follow whichever modes still carry the heat, so more scattering can raise them. Those figures are of the mean over directions. In the worst one, half of the heat is carried by modes that hold 0.98% of the heat capacity, and the carriers' velocities have a median component that way of 0.69 km/s, and their lifetimes a median of 1.9 ps. In the best, those are 3.0%, 1.2 km/s and 0.85 ps.", "By frequency, in steps of 10 cm⁻¹ from zero, the shares of the heat are 8, 25, 13, 15, 9, 6, 6, 6, 4 and 3%, with 4% above 100. By branch, counted from the lowest at each wavevector, the first 6 carry 16, 21, 10, 4, 5 and 7%, and the other 18 together 38%.", "These are the 8 modes with the largest shares of the heat on this mesh of 1,458 wavevectors, each with its number of equivalent wavevectors, its frequency, speed and lifetime, and their joint share: branch 2 at q = (1/9, 0, 1/9), ×8, 10 cm⁻¹, 1.5 km/s, 13 ps, 2.5%; branch 3 at q = (1/9, 0, 1/9), ×8, 17 cm⁻¹, 2.3 km/s, 4.8 ps, 2.2%; branch 2 at q = (1/9, 0, 0), ×4, 6 cm⁻¹, 1.3 km/s, 24 ps, 1.8%; branch 2 at q = (1/9, 1/9, 1/9), ×8, 12 cm⁻¹, 1.4 km/s, 11 ps, 1.6%; branch 1 at q = (1/9, 0, 0), ×4, 5 cm⁻¹, 1.1 km/s, 26 ps, 1.6%; branch 3 at q = (0, 0, 1/9), ×2, 15 cm⁻¹, 2.7 km/s, 6.6 ps, 1.4%; branch 1 at q = (1/9, 0, 1/9), ×8, 9 cm⁻¹, 1.1 km/s, 12 ps, 1.4%; branch 2 at q = (2/9, 1/9, 1/9), ×16, 15 cm⁻¹, 1.4 km/s, 4.4 ps, 1.1%. The modes nearest Γ also stand for the longer waves that the mesh misses, so their shares, and those of the lowest frequencies, depend on the mesh. The four-phonon rates are sampled at random, so the lifetime and share of a mode that is scattered mostly that way can be far off.", "It would be 78% higher without four-phonon scattering, the same with one isotope of each element, and 1% lower by relaxation times, which treat every collision as resisting the flow. Tunnelling between modes gives 34% of it, or 0.09 W/(m K), which is left out of the shares of the heat above. Our own correction for the longest sound waves, which phono3py's mesh samples poorly, gives 5% of the conductivity. In grains of 100 nm, whose walls scatter every phonon, it is 0.27 W/(m K), or 96% as much. That includes 0.09 W/(m K) of tunnelling, which was calculated again with the walls' scattering added to the modes' widths. Of the heat in those grains, tunnelling aside, half is carried below 34 cm⁻¹ and nine tenths below 85, and the lowest three branches carry 44%. With tunnelling, the conductivity within such a grain is 0.19 W/(m K) along a, 0.19 along b and 0.43 along c. Tunnelling isn't calculated again for the mean values without four-phonon scattering and with one isotope of each element, but is held at 0.09 W/(m K).", "By the fitted force constants, the lowest optical mode at Γ is 20 cm⁻¹, moving the atoms mostly along c, with 85% of its kinetic energy on Tl (64% on Tl1 and 21% on Tl2) and 15% on Se; and the lowest mode of the waves that double the cell, at q = (1/2, 1/2, 0), is 14 cm⁻¹, moving the atoms mostly along c, with 99% of its kinetic energy on Tl (97% on Tl1). Under 40 cm⁻¹ the fit can be off by tens of cm⁻¹, and can hide a weak instability. A mode can be low because its atoms are heavy, so these shares needn't show which atom is held most loosely.", "At 600 K its phonons are strongly damped. Heat then also shifts their frequencies, which is left out, and can change the value by a third or more.", "A separate calculation of its harmonic spectrum, by frozen waves, found no imaginary mode at its own wavevectors.", "The remaining notes are on the crystal's structure and ground state.", "Learned potentials relaxed some other structures of this formula and put them higher, and DFT didn't calculate them, so one may still be lower.", "In r²SCAN+rVV10, a gap as narrow as this crystal's is often half the real one, or less."]}, "run_times": {"this_property": ["Drawing of randomly displaced supercells: 1 s on 4 vCPUs (Intel Xeon).", "r²SCAN+rVV10 single point, 94 runs: from 11 s (32 atoms, 16 k-points) to 82 s (40 atoms, 72 k-points) on 16 vCPUs (AMD EPYC), summing to 38 min.", "phono3py and FourPhonon, phonon Boltzmann transport with three-phonon scattering and randomly sampled four-phonon processes, after a fit of force constants to given forces (8 atoms, 1,458 three-phonon q-points): 4.5 min on 16 vCPUs (Intel Xeon).", "Together these used 11 vCPU-hours."]}}